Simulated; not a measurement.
{"material": "amorphous SiO₂/largely crystalline HfO₂ with an oxide layer of 50% Ga and 50% V", "family": "dipole layers between amorphous silica and largely crystalline hafnia", "design": {"dopant": "V", "codopant": "Ga", "share": 50}, "added_cations_1e14_per_cm2": {"Ga": 3.63, "V": 3.63}, "method": "Learned potentials made this structure. NEP89 quenched the two films, and PET-MAD relaxed them, and then, with every mass set to 25 u, melted the middle of the stack at 5000 K, held it at 3200 K for 4.5 ps, cooled it to 1400 K in 9 ps and then to 100 K, and relaxed it. r²SCAN at 500 eV (PAW, Γ point, dipole correction) then relaxed it for up to 12 steps, towards 0.12 eV/Å. Atoms tagged 0 stayed where the potentials put them, and those tagged 2 moved as one body. The undoped stacks' and crystalline oxides' values were calculated beforehand in the DFT code, with the same PAW files. A threshold shift is the vacuum step of a blank, which is the same stack with a layer of HfO₂, less this stack's.", "check_against_measurements": "This method missed its check: for six elements, differences between mean shifts were 0.32 V off, where 0.25 was allowed and predicting no change gives 0.44. That supports a large change's direction, and not its size. The other quantities are unchecked. No measured shift was compared for Ga. No measured shift was compared for V.", "limits": "There is no silicon channel, gate metal or fixed charge, and the layer was put at the interface by hand. The potentials have no explicit long-range electrostatics. PET-MAD's energies favour large dipoles more than r²SCAN's do, so it probably exaggerates differences between layers. The slab's free faces can set its gap. The melt's height is fixed by an assumed volume for each oxide, which the added thickness mostly repeats.", "note": "This is one small glass. Its step scatters from glass to glass by 0.6 to 1.2 V, depending on the layer, so only the mean of many is a prediction. A state's shares are as the DFT code divides it among the atoms, and another division would give other shares.", "zero_of_the_shifts": "The blank only adds HfO₂ to HfO₂, which should shift nothing, yet its vacuum step lies 0.26 ± 0.05 V from that of the stack with no layer, for an unknown cause. So the zero of these shifts is unsure by about that much, and those from the blank were mostly more negative than the measured ones. This layer's mean shift is negative from the blank and positive from the stack with no layer, so the calculation doesn't show which way it moves a threshold.", "threshold_shift_of_all_cells_V": {"mean": -0.063, "standard_error": 0.073, "cells": 124, "mean_from_the_stack_with_no_layer": 0.216}, "left_out_of_the_mean_because": "the gap was under 0.2 eV", "r2SCAN": {"vacuum_step_hafnia_less_silica_eV": -2.249, "slab_gap_eV": 0.049, "highest_filled_state_shares": {"O": 0.94, "Si": 0.06, "Hf": 0.0, "V": 0.0, "Ga": 0.0}, "lowest_empty_state_shares": {"O": 0.27, "Si": 0.0, "Hf": 0.01, "V": 0.71, "Ga": 0.0}, "threshold_shift_V": 1.251, "largest_force_left_eV_per_angstrom": 0.281, "dopants": {"Ga": {"effective_coordination_number": 3.93, "oxygen_bond_angstrom": 1.868, "share_of_its_oxygens_on_Si": 0.21, "share_of_its_oxygens_on_Hf": 0.57}, "V": {"effective_coordination_number": 4.05, "oxygen_bond_angstrom": 1.739, "share_of_its_oxygens_on_Si": 0.12, "share_of_its_oxygens_on_Hf": 0.56}}, "Si_O_Si_bridges": 45, "oxygens_on_one_Si": 6, "O_O_bonds": 0}, "structure_from_the_learned_potentials": {"cell_angstrom": [10.5, 10.5, 29.0], "elements": "O O Si Si Si Si O Si O O O Si O O O O O O O O Si Si Si Si O O O O O O O Si O O O O O O Si O Si O O O Si Si Si Si O O Si Si Si O O O Si O O O O O O Si Si Si O O O O O O Hf O O O Hf O Hf O O Hf Hf O Hf O O O O Hf O Hf Hf O O O O O O O O O O O O O O O O Hf O O Hf Hf O Hf O O O O Hf Hf Hf O Hf Hf Hf Hf O O O O O O Hf O O O O Hf Hf O O Hf V O O O O O O O O O Ga O V Ga O O O V V O O Ga O Ga", "tags": "010000111110011101010010010000100010011011011011111011111011000100110000112111222221222122211122112221212111111212222112121212211211222112112121111111111111111111111111", "positions_angstrom": [[1.488, 1.186, 6.841], [3.57, 1.467, 9.754], [5.208, 3.607, 6.185], [2.001, 6.512, 8.406], [0.108, 1.765, 7.536], [2.524, 10.424, 6.615], [0.089, 3.543, 11.069], [7.733, 0.933, 11.798], [0.941, 7.618, 12.123], [3.855, 0.577, 12.232], [6.731, 2.217, 11.65], [10.142, 4.735, 7.836], [2.964, 9.984, 8.134], [9.31, 8.663, 10.726], [4.686, 9.68, 10.233], [7.291, 0.592, 13.367], [0.076, 7.246, 5.042], [4.484, 6.496, 14.256], [6.92, 10.474, 6.054], [5.273, 8.972, 13.076], [5.449, 0.636, 6.388], [6.545, 5.991, 6.327], [4.004, 4.681, 11.374], [3.738, 6.014, 6.05], [5.057, 3.62, 7.802], [6.649, 3.946, 9.852], [7.717, 6.801, 5.571], [5.443, 2.107, 5.708], [2.614, 6.814, 5.218], [1.752, 9.341, 5.684], [2.232, 7.156, 9.837], [5.653, 4.68, 8.865], [9.348, 0.839, 7.026], [1.266, 7.563, 7.41], [6.935, 7.7, 10.103], [9.539, 5.99, 7.015], [3.376, 6.123, 7.635], [3.195, 8.458, 11.91], [9.444, 4.625, 10.687], [9.103, 8.836, 6.157], [4.34, 9.557, 11.828], [0.128, 1.67, 9.17], [10.342, 3.314, 7.055], [9.296, 1.333, 11.555], [6.78, 3.795, 11.431], [9.23, 7.217, 5.971], [3.066, 1.665, 11.281], [5.02, 8.069, 14.411], [3.379, 3.218, 11.648], [9.158, 4.423, 9.102], [0.097, 1.943, 10.778], [4.172, 0.146, 9.013], [2.332, 7.216, 11.436], [8.221, 4.4, 11.766], [9.888, 6.126, 10.904], [9.232, 7.378, 13.238], [9.866, 7.514, 11.72], [7.96, 9.428, 8.251], [1.477, 1.376, 11.415], [7.348, 10.313, 10.734], [6.523, 4.466, 5.759], [3.907, 4.44, 5.622], [3.986, 0.092, 5.868], [7.84, 8.957, 9.881], [1.427, 7.761, 5.793], [8.323, 10.082, 6.824], [4.412, 5.078, 9.872], [3.002, 5.804, 11.945], [5.176, 6.732, 5.86], [1.083, 5.178, 8.446], [6.45, 5.825, 7.978], [5.37, 0.556, 8.007], [7.569, 0.982, 19.753], [2.618, 9.659, 17.75], [7.565, 4.245, 22.136], [3.653, 8.566, 15.377], [3.972, 9.46, 19.49], [9.115, 5.653, 20.323], [7.566, 8.026, 23.515], [0.57, 6.779, 21.933], [4.065, 4.251, 22.145], [5.816, 5.362, 22.419], [4.063, 8.029, 23.521], [9.952, 8.06, 19.827], [5.816, 0.118, 22.428], [0.565, 4.25, 22.145], [9.315, 1.48, 23.908], [4.169, 4.172, 18.691], [2.314, 1.485, 23.915], [4.065, 2.781, 23.539], [5.815, 1.482, 23.905], [0.664, 9.772, 19.509], [8.014, 7.681, 20.046], [2.391, 2.91, 20.282], [2.315, 9.177, 23.952], [2.315, 3.93, 23.958], [5.139, 7.936, 19.788], [10.326, 9.488, 17.707], [9.312, 3.925, 23.957], [0.568, 9.504, 22.135], [4.058, 1.532, 21.952], [7.378, 6.757, 18.466], [2.314, 6.735, 23.899], [2.043, 8.154, 19.672], [7.564, 1.527, 21.95], [8.891, 2.818, 20.014], [3.96, 4.589, 15.815], [5.929, 5.332, 20.333], [7.009, 4.768, 14.934], [7.612, 4.319, 19.596], [9.443, 0.178, 20.365], [4.053, 6.78, 21.935], [3.165, 6.504, 16.085], [0.567, 8.027, 23.52], [5.817, 9.173, 23.947], [2.315, 0.123, 22.433], [7.565, 9.5, 22.129], [9.521, 6.334, 16.28], [7.67, 4.151, 17.598], [4.064, 9.504, 22.135], [6.447, 8.259, 17.447], [0.565, 2.78, 23.54], [4.232, 2.313, 19.828], [9.316, 6.73, 23.887], [0.496, 2.725, 19.925], [9.315, 5.361, 22.419], [2.315, 5.367, 22.424], [4.244, 6.094, 19.501], [5.455, 0.344, 20.225], [5.818, 3.927, 23.958], [6.314, 2.7, 19.725], [2.435, 0.115, 20.323], [5.813, 6.733, 23.886], [0.567, 1.532, 21.953], [7.565, 2.778, 23.536], [2.428, 5.601, 20.349], [7.414, 9.345, 19.118], [9.314, 9.17, 23.945], [0.295, 4.487, 18.771], [0.801, 6.482, 19.655], [9.317, 0.117, 22.428], [2.528, 0.74, 15.776], [7.564, 6.774, 21.931], [0.405, 4.966, 16.783], [6.178, 1.388, 14.527], [7.968, 9.369, 16.417], [4.505, 6.84, 17.557], [5.495, 4.598, 12.221], [6.192, 7.972, 15.471], [7.244, 2.143, 15.704], [9.575, 3.696, 15.698], [3.894, 1.687, 17.916], [1.806, 6.253, 17.647], [5.271, 2.746, 14.107], [10.129, 6.809, 14.663], [8.303, 1.114, 17.923], [9.124, 10.445, 16.954], [3.502, 3.356, 17.163], [10.091, 0.844, 15.818], [0.734, 1.327, 18.53], [1.336, 6.098, 15.076], [7.913, 3.75, 15.979], [3.609, 10.142, 16.476], [1.696, 3.275, 16.626], [5.169, 0.344, 15.34], [5.243, 4.691, 14.39], [5.029, 9.721, 17.683], [1.068, 1.528, 16.683]]}, "structure_after_r2SCAN": {"cell_angstrom": [10.5, 10.5, 29.0], "elements": "O O Si Si Si Si O Si O O O Si O O O O O O O O Si Si Si Si O O O O O O O Si O O O O O O Si O Si O O O Si Si Si Si O O Si Si Si O O O Si O O O O O O Si Si Si O O O O O O Hf O O O Hf O Hf O O Hf Hf O Hf O O O O Hf O Hf Hf O O O O O O O O O O O O O O O O Hf O O Hf Hf O Hf O O O O Hf Hf Hf O Hf Hf Hf Hf O O O O O O Hf O O O O Hf Hf O O Hf V O O O O O O O O O Ga O V Ga O O O V V O O Ga O Ga", "tags": "010000111110011101010010010000100010011011011011111011111011000100110000112111222221222122211122112221212111111212222112121212211211222112112121111111111111111111111111", "positions_angstrom": [[1.488, 1.186, 6.841], [3.605, 1.486, 9.737], [5.208, 3.607, 6.185], [2.001, 6.512, 8.406], [0.108, 1.765, 7.536], [2.524, 10.424, 6.615], [0.213, 3.688, 11.01], [7.92, 1.005, 11.731], [1.053, 7.748, 12.041], [3.931, 0.595, 12.181], [6.903, 2.323, 11.833], [10.142, 4.735, 7.836], [2.964, 9.984, 8.134], [9.464, 8.842, 10.608], [4.742, 9.67, 10.163], [7.656, 0.572, 13.285], [0.076, 7.246, 5.042], [4.891, 6.724, 13.975], [6.92, 10.474, 6.054], [5.617, 9.183, 12.838], [5.449, 0.636, 6.388], [6.545, 5.991, 6.327], [4.083, 4.732, 11.374], [3.738, 6.014, 6.05], [5.057, 3.62, 7.802], [6.63, 3.866, 9.832], [7.717, 6.801, 5.571], [5.443, 2.107, 5.708], [2.614, 6.814, 5.218], [1.752, 9.341, 5.684], [2.31, 7.17, 9.824], [5.653, 4.68, 8.865], [9.348, 0.839, 7.026], [1.266, 7.563, 7.41], [7.084, 7.78, 10.262], [9.539, 5.99, 7.015], [3.376, 6.123, 7.635], [3.412, 8.422, 11.95], [9.547, 4.753, 10.63], [9.103, 8.836, 6.157], [4.476, 9.602, 11.753], [0.219, 1.733, 9.158], [10.342, 3.314, 7.055], [9.437, 1.477, 11.488], [6.892, 3.868, 11.395], [9.23, 7.217, 5.971], [3.162, 1.714, 11.272], [5.46, 8.266, 14.159], [3.542, 3.246, 11.65], [9.15, 4.45, 9.092], [0.229, 2.081, 10.74], [4.172, 0.146, 9.013], [2.456, 7.266, 11.42], [8.31, 4.544, 11.676], [10.02, 6.259, 10.758], [9.337, 7.488, 13.077], [9.974, 7.658, 11.572], [7.96, 9.428, 8.251], [1.571, 1.506, 11.432], [7.454, 10.483, 10.614], [6.523, 4.466, 5.759], [3.907, 4.44, 5.622], [3.986, 0.092, 5.868], [7.914, 9.035, 9.876], [1.427, 7.761, 5.793], [8.323, 10.082, 6.824], [4.447, 5.133, 9.867], [3.053, 5.824, 11.948], [5.176, 6.732, 5.86], [1.083, 5.178, 8.446], [6.45, 5.825, 7.978], [5.37, 0.556, 8.007], [8.273, 1.031, 19.272], [3.162, 9.886, 17.453], [8.269, 4.327, 21.645], [4.176, 8.791, 15.139], [4.636, 9.39, 19.134], [9.797, 5.75, 19.824], [8.27, 8.108, 23.024], [1.275, 6.861, 21.443], [4.77, 4.333, 21.655], [6.52, 5.444, 21.928], [4.768, 8.111, 23.03], [10.626, 8.151, 19.293], [6.52, 0.199, 21.937], [1.27, 4.332, 21.654], [10.02, 1.562, 23.417], [4.856, 4.172, 18.225], [3.019, 1.567, 23.424], [4.77, 2.863, 23.048], [6.52, 1.564, 23.415], [1.382, 9.831, 18.947], [8.666, 7.745, 19.536], [3.088, 2.962, 19.77], [3.02, 9.259, 23.461], [3.02, 4.011, 23.468], [5.939, 7.944, 19.391], [10.953, 9.59, 17.168], [10.016, 4.007, 23.466], [1.273, 9.586, 21.645], [4.762, 1.614, 21.461], [8.014, 6.916, 17.939], [3.018, 6.817, 23.408], [2.741, 8.239, 19.279], [8.268, 1.609, 21.459], [9.589, 2.87, 19.575], [4.32, 4.898, 15.504], [6.655, 5.376, 19.86], [7.446, 4.973, 14.567], [8.293, 4.321, 19.161], [10.186, 0.282, 19.865], [4.758, 6.862, 21.444], [3.552, 6.832, 15.734], [1.272, 8.109, 23.029], [6.522, 9.255, 23.456], [3.02, 0.205, 21.942], [8.27, 9.582, 21.638], [9.768, 6.096, 15.834], [8.394, 4.238, 17.188], [4.768, 9.586, 21.645], [7.12, 8.47, 17.003], [1.27, 2.862, 23.049], [4.881, 2.275, 19.328], [10.021, 6.812, 23.396], [1.176, 2.751, 19.434], [10.02, 5.443, 21.928], [3.019, 5.449, 21.933], [4.929, 6.106, 19.077], [6.152, 0.383, 19.774], [6.523, 4.009, 23.467], [6.976, 2.728, 19.234], [3.165, 0.248, 19.842], [6.518, 6.815, 23.395], [1.272, 1.614, 21.462], [8.27, 2.86, 23.045], [3.094, 5.665, 19.855], [8.151, 9.474, 18.636], [10.018, 9.252, 23.454], [0.957, 4.5, 18.317], [1.417, 6.529, 19.189], [10.021, 0.199, 21.938], [3.027, 0.836, 15.298], [8.268, 6.856, 21.441], [0.925, 5.013, 16.32], [6.622, 1.634, 14.307], [8.579, 9.494, 15.896], [4.828, 6.968, 17.265], [5.617, 4.7, 12.153], [6.715, 8.089, 15.105], [7.829, 2.453, 15.272], [10.193, 3.73, 15.13], [4.478, 1.737, 17.316], [2.109, 6.487, 17.225], [5.549, 2.95, 14.144], [10.425, 6.881, 14.339], [8.946, 1.251, 17.425], [9.735, 10.561, 16.454], [4.056, 3.496, 16.693], [10.624, 0.951, 15.264], [1.366, 1.429, 17.979], [1.682, 6.346, 14.745], [8.558, 4.052, 15.513], [4.165, 10.535, 16.248], [2.253, 3.384, 16.119], [5.769, 0.538, 15.216], [5.641, 4.928, 14.167], [5.608, 9.751, 17.378], [1.567, 1.677, 16.12]]}, "run_times": ["melt and quench of 2 cells with the learned potential PET-MAD, 64 runs (168 atoms): 2,579 to 6,578 s each on 4 vCPUs (AMD EPYC, Intel Xeon).", "r²SCAN relaxation, 128 runs (168 atoms): 126 to 1,663 s each on 16 vCPUs (AMD EPYC, Intel Xeon).", "HSE06 single point, 4 runs (168 atoms): 616 to 1,709 s each on 16 vCPUs (AMD EPYC, Intel Xeon)."]}